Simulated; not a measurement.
{"formula": "Rb2BaPu2O7", "space_group": "I4/mmm", "property": "altermagnetism and spin splitting", "method": {"name": "r²SCAN+U (U = 1 eV on Pu)", "program": "dft", "known_error": "Its classing of a given order agreed with a second analysis for all 137 antiferromagnets in our tests, so it is as sure as the calculated order and structure."}, "notes": ["The values leave out spin–orbit coupling.", "The remaining notes are on the crystal's structure and ground state.", "The moments on plutonium are the spins alone, without the orbital moment, which opposes the spin and is usually as large or larger. The real moments on plutonium, and their order, may be quite different, or they may vanish.", "r²SCAN+U can choose the wrong magnetic order, or give one to a crystal that really has none."], "caution": "The crystal's structure or ground state is in some doubt; see the notes after the results.", "values": {"is_altermagnet": false, "largest_spin_moment_within_a_sphere_μB": 2.66, "best_other_order_less_best_altermagnet_meV_per_magnetic_atom": -6.0}, "structure": {"cell": {"a": 4.356, "c": 22.578}, "sites": [["Rb", "4e", 0, 0, 0.1913], ["Ba", "2a", 0, 0, 0], ["Pu", "4e", 0, 0, 0.4044], ["O", "2b", 0, 0, 0.5], ["O", "4e", 0, 0, 0.3173], ["O", "8g", 0, 0.5, 0.0873]], "relaxed_in": "r²SCAN+U (U = 1 eV on Pu)", "starting_structure": "a calculated one from the Alexandria database"}, "ground_state": {"method": "r²SCAN+U", "program": "dft", "energy_above_hull_meV_per_atom": 0, "magnetic_order": "antiferromagnetic"}, "notes_on_the_results": {"notes": ["In the calculated order, spins are opposed in all of the Pu–Pu pairs at 4.32 Å and in half at 4.36 Å. The real crystal's pattern can be another.", "It isn't an altermagnet, since a translation takes one spin's atoms to the other's, which makes the two spins' bands the same at every k-point. Of the orders that were searched, the best altermagnet lies 6 meV per Pu higher. That compares the best order of each sort on the structure and k-points of the search's rougher runs, and so leaves out what each gains by relaxing.", "The remaining notes are on the crystal's structure and ground state.", "An order of the f orbitals shifts atoms by up to 0.04 Å, which is averaged out in the structure that is given."]}}